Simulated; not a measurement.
{"formula": "SrHfSi3O9", "space_group": "P-6c2", "property": "point defect", "of": {"defect": "N on O's site", "site": ["O", "6k", 0.419, 0.2912, 0.25]}, "method": {"name": "DD-RSH-CAM supercell at one k-point, with the atoms held where r²SCAN left them after a search in PBEsol, and corrected for its size", "program": "VASP 6.6.1, with our DFT code for the band gap and the permittivities, and pydefect 0.10.1 for the correction", "known_error": "Four deep acceptors' levels were 0.4 to 1.2 eV deeper than measured."}, "notes": ["VASP then ran DD-RSH-CAM on three of the defect's structures and on the perfect cell, with the atoms held. Those are the states that were stable in r²SCAN or might become so, and the hybrid hasn't tested any other charge. The valence-band top is the perfect cell's highest level, moved by r²SCAN's step from its k-point to the true top, and the gap of 8.9 eV is DD-RSH-CAM's by our DFT code. These values leave out spin–orbit coupling, which hardly changes the ground state's gap. DD-RSH-CAM's share of exact exchange falls from 100% at short range to 36% at long range, which is the inverse of the crystal's electronic permittivity, and is half way between at 0.3 Å. Where a band edge is made of d levels whose shell isn't full, DD-RSH-CAM's gap can be far too wide: by 1 to 3 eV in the monoxides from MnO to NiO (Liu et al., 2020, J. Phys.: Condens. Matter 32, 015502). In our tests it is 0.7 eV too wide in TiO₂, whose shell is empty, and in LiCoO₂, whose cobalt has no moment, it is 6.5 eV where HSE06 gives 4.2.", "Only the nearest neighbours are listed, so longer bonds may be left out.", "The remaining notes are on the crystal's structure and ground state.", "The gap in r²SCAN is typically 20 to 30% too narrow, by our tests."], "caution": "Some of these results are doubtful; see the notes after them.", "values": {"host_band_gap_eV": 8.94, "stable_charges": null, "transition_levels": [{"charges": "+1/0", "above_valence_band_eV": null, "below_conduction_band_eV": null}, {"charges": "0/-1", "above_valence_band_eV": 4.54, "below_conduction_band_eV": 4.4}]}, "structure": {"cell": {"a": 6.622, "c": 10.036}, "sites": [["Sr", "2a", 0, 0, 0], ["Hf", "2c", "1/3", "2/3", 0], ["Si", "6k", 0.4333, 0.052, 0.25], ["O", "6k", 0.419, 0.2912, 0.25], ["O", "12l", 0.0877, 0.394, 0.1157]], "relaxed_in": "r²SCAN", "starting_structure": "a guess, made by putting other elements into another crystal's structure, and relaxing or resizing it with learned potentials"}, "ground_state": {"method": "r²SCAN", "program": "our DFT code", "energy_above_hull_meV_per_atom": 2, "magnetic_order": "none"}, "notes_on_the_results": {"notes": ["Charges from +1 to −1 were calculated, in a supercell of 84 atoms whose images lie 10.0 Å apart. There, at one mean-value k-point, away from Γ, VASP relaxed ten defect structures with PBEsol, and then, with r²SCAN, the best at each charge that the defect held. A relaxation stops, often at its first step in the second functional, once it is predicted to gain under 4 meV more in the first or 8 meV in the second, and that gain is counted. One that runs out of steps may have up to 50 meV left. The size correction (after Kumagai and Oba) uses a static permittivity of 8.3. Of two sites it is on the one that is lowest at a charge of −1, by 0.40 eV in PBEsol. Its other charges were started only there, and on another site its levels may differ.", "The study in r²SCAN has these doubts. At a charge of +1, but for the move of the valence-band top to HSE06's, holes are bound hardly more deeply than in the perfect crystal, if at all, and may lie on the host. So that charge isn't counted. Whether a charge more positive than 0 is stable isn't known, since that turns on an energy that this method can't give. The hybrid ran only on its structures, so a level beside a charge of +1 isn't settled here either.", "As the Fermi level rises through the gap, the defect's charge seems to go from +1 to 0, then −1. (+1/0) isn't settled, and came out 0.74 eV above the valence-band top and 8.20 eV below the conduction-band bottom. (0/−1) lies 4.54 eV above the valence-band top and 4.40 eV below the conduction-band bottom.", "Counting from the valence-band top, the study from r²SCAN's energies, in HSE06's gap of 6.5 eV, has (+1/0) at 0.31 eV; (0/−1) at 2.69 eV. That puts (+1/0) 6.24 eV and (0/−1) 3.86 eV below HSE06's conduction-band bottom. Not all of that study's levels are settled.", "At a charge of −1, it has 2 Si at 1.66 Å, where O had 2 Si at 1.63 Å. At a charge of 0, with one unpaired electron and 81% of the atoms' spin on one N, it has 2 Si at 1.72 Å, where O had 2 Si at 1.63 Å. At a charge of +1, it has 2 Si at 1.73 Å, where O had 2 Si at 1.63 Å.", "At a charge of +1, DD-RSH-CAM leaves a force of 3.5 eV/Å, net of any in the perfect cell, on an atom, so that state might gain up to some tenths of an eV by relaxing."]}, "run_times": {"this_property": ["Our DFT code, r²SCAN DFPT permittivity and Born charges with their ground state (28 atoms, 48 k-points, further k-points of its own for the field's response): 28 s on 16 vCPUs (Intel Xeon).", "Our DFT code, RPA@r²SCAN dielectric matrix at one q-point with its ground state (28 atoms, 4 k-points, 1,590 empty bands, 150 eV screening cutoff): 61 s on 16 vCPUs (Intel Xeon).", "Our DFT code, DD-RSH-CAM single point (28 atoms, 18 k-points): 58 s on 16 vCPUs (Intel Xeon).", "Our DFT code, DD-RSH-CAM's screened stand-in single point with band energies (28 atoms, 18 k-points, bands at 1 k-point): 87 s on 16 vCPUs (AMD EPYC).", "Our DFT code, r²SCAN single point (28 atoms, 48 k-points): 16 s on 4 vCPUs (Intel Xeon).", "Our DFT code, HSE06 single point with band energies (28 atoms, 18 k-points, bands at 1 k-point): 89 s on 16 vCPUs (Intel Xeon).", "Our DFT code, r²SCAN single point with band energies (28 atoms, 75 k-points, bands at 4 k-points): 23 s on 4 vCPUs (Intel Xeon).", "Our DFT code, r²SCAN DFPT Γ-point phonons, permittivity and Born charges with their ground state (28 atoms, 48 k-points, further k-points of its own for the field's response): 80 s on 16 vCPUs (AMD EPYC).", "pydefect, finite-size charge corrections, 11 runs: 2 to 3 s each on 4 vCPUs, summing to 30 s.", "Its runs, timed or not, include those on the perfect crystal, and the semilocal search for the defect's structures."]}}